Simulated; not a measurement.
{"formula": "RaVSi2O7", "space_group": "I4/mmm", "property": "orbital make-up of the electronic states", "method": {"name": "r²SCAN+U (U = 1 eV on V), with Löwdin's projections of the states", "program": "our DFT code", "known_error": "In our tests on eleven compounds of Cr to Ni, VASP's U, which acts on other orbitals than our DFT code's, gave the d states 1 to 9 points more of the valence edge, in one made the lowest empty state another band's, and moved the d states' centre up by up to 0.4 eV and the anion's p down by up to 0.6 in the five where those were compared, while another choice of orbitals often changes a share by 10 to 60% of itself."}, "notes": ["Our DFT code projects the states on free atoms' orbitals, made orthogonal by Löwdin's method, and our own script averages over energy, so counts and shares are approximate.", "A shell's centre is the mean energy of the middle 80% of its filled states, over all its element's atoms, and its marks are the means around their 10% and 90% points. Its count includes its share of the bonds, so a formally empty shell has one too.", "What a shell has below the lowest energy that is counted, as in the 2s bands of N, O and F, is left out, so its count can be short.", "Energies are from the valence-band top, and states are counted down to −12 eV. A shell may have gaps between its marks, so its centre is a mean and needn't be a level. Weight in a distant band can pull a mark far out, and the centre too.", "The U lowers the filled states of the shell that it acts on and raises the empty ones, so these figures depend on its size.", "The shares of the highest filled and the lowest empty state are means over any states that are degenerate with them. Those within 0.3 eV can differ, since a flatter band nearby can outweigh that state.", "The rest of the states lies in shells that aren't named, such as most elements' outer s, or in no orbital, as between the atoms. Most metals' empty p shells aren't projected on, so their neighbours' counts and shares take in part of that weight.", "The empty d shell of Ra is projected on for the shares, and not for the counts.", "The d shell of Ra is wide enough to take in part of the neighbours' states, so its weight in the filled states can be too high.", "The values leave out spin–orbit coupling.", "The remaining notes are on the crystal's structure and ground state.", "Nearly all the compounds of Ra from which the hull is built are copies of like elements' compounds, so a missing competing phase is likelier than usual.", "r²SCAN+U can choose the wrong magnetic order, or give one to a crystal that really has none.", "A U can give moments to a compound with one d electron that really has none, as it does the metal SrVO₃, and VO₂, whose ions really pair."], "caution": "The crystal's structure or ground state is in some doubt; see the notes after the results.", "values": {"filled_shells": {"V 3d": {"electrons_per_atom": 3.1, "centre_eV": -3.63, "lower_mark_eV": -6.2, "upper_mark_eV": -0.1}, "Si 3p": {"electrons_per_atom": 0.9, "centre_eV": -6.43, "lower_mark_eV": -9.4, "upper_mark_eV": -3.6}, "O 2p": {"electrons_per_atom": 5.1, "centre_eV": -4.38, "lower_mark_eV": -7.7, "upper_mark_eV": -2.4}}, "shares_within_0.3_eV_of_the_valence_band_top_percent": {"V 3d": 74, "O 2p": 21, "Si 3p": 2, "Ra 6d": 1, "the rest": 2}, "shares_within_0.3_eV_of_the_conduction_band_bottom_percent": {"V 3d": 69, "O 2p": 25, "Ra 6d": 1, "Si 3p": 1, "the rest": 3}, "shares_of_the_highest_filled_state_percent": {"V 3d": 71, "O 2p": 25, "Si 3p": 1, "the rest": 2}, "shares_of_the_lowest_empty_state_percent": {"V 3d": 71, "O 2p": 23, "Ra 6d": 2, "Si 3p": 1, "the rest": 3}}, "structure": {"cell": {"a": 7.107, "c": 11.582}, "sites": [["Ra", "4d", 0, 0.5, 0.25], ["V", "4e", 0, 0, 0.3421], ["Si", "8h", 0.2245, 0.2245, 0], ["O", "4e", 0, 0, 0.2034], ["O", "8i", 0.2694, 0, 0], ["O", "16m", 0.1889, 0.1889, 0.3829]], "relaxed_in": "r²SCAN+U (U = 1 eV on V)", "starting_structure": "a guess, made by putting other elements into another crystal's structure, with its cell estimated from like compounds, by learned potentials and a fit to DFT's volumes"}, "ground_state": {"method": "r²SCAN+U", "program": "our DFT code", "energy_above_hull_meV_per_atom": 0, "magnetic_order": "antiferromagnetic"}, "notes_on_the_results": {"notes": ["The remaining notes are on the crystal's structure and ground state.", "The crystal's relaxation began in space group I4/m with 22 atoms in the primitive cell, and ended within 0.03 Å of the higher symmetry of space group I4/mmm.", "The electrons with a U may settle in several states, and this is the lowest that a search found in this cell."]}, "run_times": {"this_property": ["Our DFT code, r²SCAN+U single point with density of states, 2 runs (22 atoms, 5×5×5 k-mesh, 10×10×10 k-mesh for the density of states, spin-polarised): 3.0 to 3.1 min each on 16 vCPUs (Intel Xeon).", "Of these, the runs added for the analysis of the shells (methods run: r²SCAN+U) used 48 vCPU-minutes.", "Of these, the runs added for the analysis of the band edges (methods run: r²SCAN+U) used 49 vCPU-minutes.", "A calculation may also rest on runs that weren't added for it."]}}